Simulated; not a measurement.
{"material": "amorphous SiO₂/largely crystalline HfO₂ with an oxide layer of 75% Dy and 25% Ca", "family": "dipole layers between amorphous silica and largely crystalline hafnia", "design": {"dopant": "Ca", "codopant": "Dy", "share": 75}, "added_cations_1e14_per_cm2": {"Ca": 1.81, "Dy": 5.44}, "method": "Learned potentials made this structure. NEP89 quenched the two films, and PET-MAD relaxed them, and then, with every mass set to 25 u, melted the middle of the stack at 5000 K, held it at 3200 K for 4.5 ps, cooled it to 1400 K in 9 ps and then to 100 K, and relaxed it. r²SCAN in our DFT code at 500 eV (PAW, Γ point, dipole correction) then relaxed it for up to 12 steps, towards 0.12 eV/Å. Atoms tagged 0 stayed where the potentials put them, and those tagged 2 moved as one body. The undoped stacks' and crystalline oxides' values were calculated beforehand in our DFT code, with the same PAW files. A threshold shift is the vacuum step of a blank, which is the same stack with a layer of HfO₂, less this stack's. The learned potential is poor for open 4f shells, so it melted Y in place of Dy, and only the DFT relaxation tells the two apart. There Dy is trivalent, with its 4f electrons held in the core, so their levels are left out of the gap.", "check_against_measurements": "This method missed its check: for six elements, differences between mean shifts were 0.32 V off, where 0.25 was allowed and predicting no change gives 0.44. That supports a large change's direction, and not its size. The other quantities are unchecked. No measured shift was compared for Ca. Measured with Dy alone, in other stacks: about −0.25 V from a 1 nm cap, of which an unknown share reached the interface (Van Elshocht et al., Journal of Vacuum Science and Technology B 27, 209, 2009).", "limits": "There is no silicon channel, gate metal or fixed charge, and the layer was put at the interface by hand. The potentials have no explicit long-range electrostatics. PET-MAD's energies favour large dipoles more than r²SCAN's do, so it probably exaggerates differences between layers. The slab's free faces can set its gap. The melt's height is fixed by an assumed volume for each oxide, which the added thickness mostly repeats.", "note": "This is one small glass. Its step scatters from glass to glass by 0.6 to 1.2 V, depending on the layer, so only the mean of many is a prediction. A state's shares are as our DFT code divides it among the atoms, and another division would give other shares.", "caution": "Some of these results are doubtful; see the notes after them.", "zero_of_the_shifts": "The blank only adds HfO₂ to HfO₂, which should shift nothing, yet its vacuum step lies 0.26 ± 0.05 V from that of the stack with no layer, for an unknown cause. So the zero of these shifts is unsure by about that much, and those from the blank were mostly more negative than the measured ones.", "threshold_shift_of_all_cells_V": {"mean": -0.595, "standard_error": 0.078, "cells": 128, "mean_from_the_stack_with_no_layer": -0.33}, "r2SCAN": {"vacuum_step_hafnia_less_silica_eV": 0.375, "slab_gap_eV": 4.442, "highest_filled_state_shares": {"Si": 0.0, "O": 0.94, "Hf": 0.05, "Dy": 0.01, "Ca": 0.0}, "lowest_empty_state_shares": {"Si": 0.04, "O": 0.54, "Hf": 0.35, "Dy": 0.06, "Ca": 0.01}, "threshold_shift_V": -0.771, "largest_force_left_eV_per_angstrom": 0.073, "dopants": {"Ca": {"effective_coordination_number": 4.87, "oxygen_bond_angstrom": 2.323, "share_of_its_oxygens_on_Si": 0.9, "share_of_its_oxygens_on_Hf": 0.6}, "Dy": {"effective_coordination_number": 5.67, "oxygen_bond_angstrom": 2.292, "share_of_its_oxygens_on_Si": 0.45, "share_of_its_oxygens_on_Hf": 0.72}}, "Si_O_Si_bridges": 38, "oxygens_on_one_Si": 20, "O_O_bonds": 0}, "structure_from_the_learned_potentials": {"cell_angstrom": [10.5, 10.5, 30.0], "elements": "Si O O Si Si Si Si O O Si Si O Si O O O O O O Si O O Si O O O O Si O Si O Si O O O O O O Si O O O Si O Si O Si Si O Si O Si Si O O Si O O O O O O O Si O Si O O O O O O O O O O Hf O O O O O O Hf Hf O Hf Hf Hf Hf O Hf O O Hf Hf Hf O O O O O O Hf Hf O O O O O O O Hf O O Hf O O O O O Hf O Hf O O O O O O O Hf O Hf O Hf Hf O O O Hf O Hf Hf Dy O Dy Dy Dy Dy Ca Dy O O O Ca O O O O O O O", "tags": "1110011111001010100011011001101010001010101110000111001010011011011101011112112112111111121112112111212211211121221112212111221212211211211122111111111111111111111", "positions_angstrom": [[6.679, 2.635, 14.374], [4.618, 5.075, 10.233], [2.72, 9.591, 11.754], [3.596, 3.694, 6.606], [5.059, 10.08, 8.426], [4.183, 4.246, 13.832], [3.756, 5.98, 11.213], [0.243, 8.723, 11.535], [8.243, 2.678, 14.827], [1.384, 9.302, 12.599], [6.963, 6.134, 8.194], [6.933, 4.547, 8.484], [9.53, 9.686, 10.935], [4.485, 0.013, 5.216], [3.446, 2.87, 13.54], [4.47, 0.942, 7.73], [0.333, 2.477, 14.998], [0.477, 1.61, 7.873], [4.698, 9.013, 7.278], [1.615, 8.083, 7.065], [3.905, 5.408, 12.72], [10.409, 5.928, 9.306], [4.222, 6.594, 6.559], [0.308, 4.413, 11.428], [8.28, 3.653, 10.727], [10.227, 4.294, 7.215], [6.672, 10.283, 8.593], [4.191, 9.136, 11.282], [9.232, 7.472, 14.215], [5.058, 1.201, 6.213], [9.107, 4.625, 13.273], [3.952, 9.093, 5.814], [10.117, 0.133, 9.761], [4.401, 7.62, 5.278], [2.312, 8.982, 5.856], [0.42, 6.954, 6.993], [1.426, 8.11, 13.662], [8.428, 6.353, 7.491], [4.393, 3.501, 9.726], [5.656, 6.439, 7.301], [6.91, 8.057, 12.246], [4.059, 3.789, 8.154], [2.275, 5.579, 15.846], [3.317, 2.752, 10.596], [7.298, 3.29, 9.447], [4.502, 2.638, 5.762], [7.608, 0.792, 7.694], [0.862, 3.185, 7.69], [8.03, 2.126, 8.565], [7.69, 7.483, 10.894], [1.016, 0.305, 13.045], [0.998, 5.013, 10.064], [9.959, 5.845, 7.732], [2.048, 3.235, 6.59], [8.808, 10.333, 12.243], [10.395, 0.1, 8.127], [6.842, 6.921, 9.624], [1.39, 3.783, 9.117], [3.802, 5.15, 5.958], [4.371, 9.67, 9.786], [9.737, 6.491, 17.397], [8.996, 0.065, 7.265], [4.225, 7.517, 11.259], [1.943, 0.046, 16.564], [0.916, 9.347, 7.866], [9.355, 3.695, 11.953], [5.854, 2.768, 9.935], [8.633, 6.406, 11.612], [6.688, 1.162, 6.378], [2.155, 5.936, 10.749], [2.917, 7.122, 7.474], [8.505, 8.699, 10.201], [3.788, 2.259, 20.688], [5.857, 9.65, 14.896], [9.257, 2.385, 19.931], [6.692, 0.302, 24.784], [7.486, 6.213, 17.23], [0.627, 10.258, 15.61], [8.622, 6.078, 23.144], [9.129, 7.556, 21.037], [9.487, 5.295, 19.89], [9.886, 4.038, 22.403], [1.542, 1.304, 17.538], [6.799, 0.386, 16.318], [9.736, 4.036, 15.544], [3.649, 4.966, 15.191], [7.125, 9.579, 19.254], [5.252, 6.656, 20.191], [0.13, 2.416, 21.431], [5.219, 5.879, 23.654], [7.089, 4.061, 17.526], [5.565, 2.294, 21.816], [7.857, 8.033, 18.309], [3.532, 9.47, 23.612], [9.862, 7.813, 19.031], [10.255, 5.947, 21.846], [7.558, 7.657, 22.438], [4.031, 4.995, 19.984], [7.934, 0.667, 17.926], [5.794, 9.772, 17.664], [6.604, 4.88, 24.628], [5.818, 1.997, 15.617], [0.324, 7.579, 22.908], [5.452, 9.921, 23.594], [2.627, 8.328, 19.554], [6.438, 8.369, 20.726], [7.366, 2.745, 22.694], [6.198, 6.105, 21.93], [6.433, 3.062, 20.048], [3.527, 7.542, 21.235], [1.944, 2.542, 22.529], [1.153, 1.066, 20.297], [2.696, 0.613, 22.356], [6.017, 7.949, 23.764], [2.085, 4.696, 17.191], [0.67, 4.89, 18.588], [1.272, 6.737, 19.123], [6.337, 0.334, 21.977], [4.578, 4.165, 22.631], [8.208, 5.332, 15.57], [3.465, 6.61, 24.156], [2.899, 4.14, 21.489], [6.686, 5.761, 19.131], [9.913, 1.019, 14.132], [8.5, 9.336, 23.055], [9.844, 0.87, 22.499], [8.975, 9.889, 20.026], [8.856, 2.466, 24.733], [3.351, 10.114, 20.541], [1.792, 5.704, 22.122], [4.412, 1.356, 23.18], [8.106, 3.868, 19.238], [10.367, 9.146, 17.704], [8.134, 0.994, 23.615], [9.879, 2.258, 12.409], [10.134, 9.368, 21.834], [8.258, 4.121, 23.829], [9.78, 3.72, 17.568], [0.804, 8.816, 20.247], [4.306, 1.844, 18.043], [2.415, 7.737, 22.912], [1.41, 9.668, 22.66], [6.979, 9.956, 13.201], [2.942, 1.056, 19.152], [10.038, 0.756, 18.549], [2.607, 9.648, 17.914], [5.047, 3.727, 18.426], [0.222, 7.986, 15.798], [7.456, 6.284, 13.834], [0.026, 6.54, 12.796], [4.242, 0.822, 13.982], [4.44, 8.43, 16.49], [2.44, 7.17, 16.142], [5.881, 4.062, 13.947], [5.145, 9.954, 12.272], [1.786, 2.318, 12.01], [8.276, 10.481, 14.889], [6.515, 1.499, 13.219], [6.166, 6.971, 15.997], [1.318, 3.789, 20.117], [3.234, 10.318, 15.629], [4.314, 7.572, 18.615], [0.839, 5.444, 14.968]]}, "structure_after_r2SCAN": {"cell_angstrom": [10.5, 10.5, 30.0], "elements": "Si O O Si Si Si Si O O Si Si O Si O O O O O O Si O O Si O O O O Si O Si O Si O O O O O O Si O O O Si O Si O Si Si O Si O Si Si O O Si O O O O O O O Si O Si O O O O O O O O O O Hf O O O O O O Hf Hf O Hf Hf Hf Hf O Hf O O Hf Hf Hf O O O O O O Hf Hf O O O O O O O Hf O O Hf O O O O O Hf O Hf O O O O O O O Hf O Hf O Hf Hf O O O Hf O Hf Hf Dy O Dy Dy Dy Dy Ca Dy O O O Ca O O O O O O O", "tags": "1110011111001010100011011001101010001010101110000111001010011011011101011112112112111111121112112111212211211121221112212111221212211211211122111111111111111111111", "positions_angstrom": [[6.543, 2.515, 14.27], [4.563, 4.957, 10.301], [2.585, 9.435, 11.639], [3.596, 3.694, 6.606], [5.059, 10.08, 8.426], [4.082, 4.154, 13.788], [3.704, 5.916, 11.231], [0.118, 8.631, 11.486], [8.113, 2.542, 14.681], [1.275, 9.201, 12.536], [6.963, 6.134, 8.194], [6.933, 4.547, 8.484], [9.451, 9.64, 10.896], [4.485, 0.013, 5.216], [3.329, 2.808, 13.414], [4.47, 0.942, 7.73], [0.188, 2.359, 14.861], [0.477, 1.61, 7.873], [4.698, 9.013, 7.278], [1.615, 8.083, 7.065], [3.852, 5.411, 12.762], [10.393, 5.921, 9.305], [4.222, 6.594, 6.559], [0.23, 4.348, 11.391], [8.199, 3.636, 10.698], [10.227, 4.294, 7.215], [6.672, 10.283, 8.593], [4.087, 9.055, 11.214], [9.07, 7.323, 14.166], [5.058, 1.201, 6.213], [8.996, 4.537, 13.2], [3.952, 9.093, 5.814], [10.085, 0.103, 9.752], [4.401, 7.62, 5.278], [2.312, 8.982, 5.856], [0.42, 6.954, 6.993], [1.296, 8.017, 13.607], [8.428, 6.353, 7.491], [4.344, 3.412, 9.72], [5.656, 6.439, 7.301], [6.82, 8.007, 12.185], [4.059, 3.789, 8.154], [2.08, 5.396, 15.725], [3.259, 2.605, 10.519], [7.249, 3.27, 9.422], [4.502, 2.638, 5.762], [7.608, 0.792, 7.694], [0.862, 3.185, 7.69], [8.03, 2.126, 8.565], [7.624, 7.457, 10.856], [0.91, 0.212, 12.951], [0.954, 4.984, 10.072], [9.959, 5.845, 7.732], [2.048, 3.235, 6.59], [8.707, 10.267, 12.201], [10.395, 0.1, 8.127], [6.758, 6.911, 9.6], [1.39, 3.783, 9.117], [3.802, 5.15, 5.958], [4.315, 9.635, 9.74], [9.486, 6.275, 17.22], [8.996, 0.065, 7.265], [4.197, 7.441, 11.184], [1.71, -0.097, 16.395], [0.916, 9.347, 7.866], [9.279, 3.608, 11.9], [5.817, 2.702, 9.879], [8.547, 6.354, 11.545], [6.688, 1.162, 6.378], [2.106, 5.878, 10.784], [2.917, 7.122, 7.474], [8.424, 8.671, 10.142], [3.447, 2.026, 20.527], [5.645, 9.532, 14.78], [8.943, 2.154, 19.76], [6.358, 0.07, 24.59], [7.232, 6.025, 17.062], [0.372, 10.113, 15.472], [8.288, 5.847, 22.95], [8.799, 7.321, 20.849], [9.166, 5.07, 19.7], [9.552, 3.806, 22.209], [1.301, 1.146, 17.377], [6.54, 0.234, 16.228], [9.58, 3.914, 15.4], [3.512, 4.779, 15.186], [6.84, 9.368, 19.118], [4.926, 6.417, 19.994], [-0.198, 2.184, 21.265], [4.886, 5.647, 23.46], [6.806, 3.829, 17.328], [5.23, 2.085, 21.634], [7.582, 7.828, 18.144], [3.199, 9.238, 23.418], [9.577, 7.608, 18.87], [9.915, 5.718, 21.675], [7.225, 7.425, 22.244], [3.718, 4.748, 19.78], [7.67, 0.487, 17.815], [5.53, 9.577, 17.531], [6.27, 4.648, 24.434], [5.643, 1.881, 15.488], [-0.01, 7.348, 22.714], [5.118, 9.689, 23.4], [2.329, 8.11, 19.343], [6.12, 8.13, 20.53], [7.032, 2.513, 22.5], [5.857, 5.87, 21.726], [6.099, 2.844, 19.844], [3.198, 7.303, 21.028], [1.61, 2.31, 22.335], [0.845, 0.833, 20.121], [2.362, 0.382, 22.162], [5.684, 7.717, 23.57], [1.754, 4.471, 17.007], [0.358, 4.676, 18.429], [0.99, 6.531, 18.892], [6.004, 0.102, 21.783], [4.244, 3.934, 22.437], [7.976, 5.126, 15.437], [3.132, 6.378, 23.962], [2.566, 3.916, 21.299], [6.352, 5.538, 18.912], [9.753, 0.887, 14.041], [8.167, 9.104, 22.861], [9.511, 0.638, 22.305], [8.705, 9.654, 19.848], [8.523, 2.234, 24.539], [3.044, 9.884, 20.341], [1.459, 5.473, 21.928], [4.079, 1.124, 22.986], [7.792, 3.624, 19.045], [10.083, 8.955, 17.553], [7.8, 0.762, 23.421], [9.794, 2.16, 12.294], [9.809, 9.136, 21.663], [7.924, 3.889, 23.635], [9.505, 3.495, 17.4], [0.516, 8.56, 20.092], [4.065, 1.604, 17.885], [2.082, 7.505, 22.718], [1.077, 9.437, 22.466], [6.835, 9.875, 13.144], [2.666, 0.859, 18.99], [9.782, 0.544, 18.403], [2.313, 9.45, 17.708], [4.765, 3.538, 18.188], [0.057, 7.808, 15.718], [7.288, 6.158, 13.736], [-0.098, 6.45, 12.749], [4.085, 0.736, 13.903], [4.208, 8.265, 16.317], [2.245, 6.975, 16.042], [5.764, 3.956, 13.866], [5.0, 9.878, 12.221], [1.675, 2.215, 11.93], [8.066, 10.378, 14.819], [6.364, 1.405, 13.096], [5.979, 6.83, 15.786], [1.003, 3.548, 19.929], [2.991, 10.16, 15.453], [4.033, 7.377, 18.415], [0.704, 5.312, 14.766]]}, "notes_on_the_results": {"known_limit": "Where our DFT code holds a lanthanide's 4f shell in the core, it uses pslibrary's PAW files with an added f projector. That projector was set by agreement with VASP, so a repeat in VASP isn't wholly independent. "}, "run_times": ["melt and quench of 2 cells with the learned potential PET-MAD, 64 runs (163 atoms): 2,611 to 8,496 s each on 4 vCPUs (AMD EPYC, Intel Xeon).", "r²SCAN relaxation in our DFT code, 128 runs (163 atoms): 133 to 1,072 s each on 16 vCPUs (AMD EPYC, Intel Xeon).", "HSE06 single point in our DFT code, 4 runs (163 atoms): 507 to 1,267 s each on 16 vCPUs (AMD EPYC, Intel Xeon)."]}